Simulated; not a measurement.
{"formula": "MnN", "space_group": "F-43m", "property": "magnetic moments under pressure", "method": {"name": "r²SCAN, from cells of slightly less and more volume with the shape and atoms relaxed, at 0 K", "program": "dft", "known_error": "In our tests of r²SCAN on three strongly magnetic metals, the net moment's fall with pressure was within 12% of the measured one in two of them, but three times too small in YFe₂, and in 29 crystals whose d ln m/d ln V was 1 or more, another meta-GGA found no magnetic order in half, and typically differed by a factor of two in the rest."}, "notes": ["r²SCAN can give V, Cr or Mn moments that are too large, or that the real metal lacks, and may then make it far too soft. In one test, on ten metals in which a third or more of the atoms were of those elements and had at least 1 μB, three bulk moduli were 24 to 43% below the measured ones, and the rest within 18%.", "The remaining notes are on the crystal's structure and ground state.", "r²SCAN can give a metal moments that are too large, or that the real one lacks, and can choose the wrong order."], "caution": "The crystal's structure or ground state is in some doubt; see the notes after the results.", "structure": {"cell": {"a": 4.443}, "sites": [["Mn", "4a", 0, 0, 0], ["N", "4c", 0.25, 0.25, 0.25]], "relaxed_in": "r²SCAN", "starting_structure": "a calculated one from the Materials Project"}, "values": {"log_moment_slope_with_log_volume": 1.02, "hydrostatic_bulk_modulus_GPa": 152}, "measured": ["Measured on MnN (I4/mmm): bulk modulus 173 GPa (powder, X-ray diffraction in a diamond anvil cell)."], "ground_state": {"method": "r²SCAN", "program": "dft", "energy_above_hull_meV_per_atom": 149, "magnetic_order": "antiferromagnetic"}, "notes_on_the_results": {"notes": ["With 2% less and more volume (steps of 0.02 in ln V), and the shape and atoms relaxed, in the same magnetic order, the pressure changes by +3.16 and −2.91 GPa, which is a bulk modulus of 152 GPa.", "The integral of the spin density's size, which is 1.77 μB per atom, changes by −2.07% when squeezed and by +2.01% when stretched, so d ln m/d ln V is 1.02.", "The remaining notes are on the crystal's structure and ground state.", "The crystal lies 149 meV per atom above another structure of this formula, one from the Materials Project in space group Fm-3m.", "In its magnetic order, a distortion shifts atoms by up to 0.01 Å, which is averaged out in the structure that is given."]}, "run_times": {"this_property": ["r²SCAN relaxation in a fixed cell, 7 runs (4 atoms, 5,324 k-points, spin-polarised): from 9 s (1 step) to 18 s (3 steps) on 16 vCPUs (AMD EPYC), summing to 95 s."]}}